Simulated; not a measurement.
{"formula": "CaY2Pt9", "space_group": "R-3m", "property": "optical response and colour of a metal", "method": {"name": "r²SCAN", "program": "dft", "known_error": "In our tests on 21 metals, its reflectance near 633 nm missed the measured one by 4 percentage points in the median, but by 19 to 28 in copper, TiN and AuAl₂, and in an earlier test by 38 in VN."}, "notes": ["The spectrum is that of independent particles, without local fields or spin–orbit coupling. The free electrons' damping isn't calculated, but taken as 0.1 eV. The transitions between bands are smeared by 0.1 eV, and their lifetimes, which would smooth peaks and dips, are left out.", "A reflectance is a flat surface's at normal incidence, and the colour is that of its mirror reflection in daylight. They and ε are means over polarisations. The film is free-standing and has that mean ε, and the sunlight is AM1.5G. The sphere is far smaller than the wavelength, and a value for a range is a mean over photon energy.", "The lowest plasmon is taken as the first energy at which ε₁ rises through zero with an ε₂ under 2, or under 5 if that zero is sharp."], "structure": {"cell": {"a": 5.385, "c": 26.368}, "sites": [["Ca", "3a", 0, 0, 0], ["Y", "6c", 0, 0, 0.1391], ["Pt", "3b", 0, 0, 0.5], ["Pt", "6c", 0, 0, 0.3327], ["Pt", "18h", 0.1643, 0.8357, 0.2481]], "relaxed_in": "r²SCAN", "starting_structure": "a calculated one from the Alexandria database"}, "values": {"unscreened_plasma_energy_of_free_electrons_eV": 3.68, "least_unscreened_plasma_energy_over_polarisations_eV": 2.87, "polarisation_of_plasmon_and_onset": "across c", "lowest_plasmon_eV": null, "interband_onset_eV": null, "reflectance_percent": {"450 nm": 55, "550 nm": 60, "633 nm": 62, "650 nm": 62}, "permittivity_at_633_nm": {"ε1": -7.2, "ε2": 24}, "interband_ε2": {"0.5 eV": 85, "0.75 eV": 53, "1 eV": 36, "1.25 eV": 43, "1.5 eV": 32, "2 eV": 23, "3 eV": 12, "5 eV": 5.7}, "plasmonic_quality_−ε1/ε2_at_633_nm": 0.3, "colour_CIELAB": {"L*": 82, "a*": 0, "b*": 5, "C*": 5}, "sunlight_absorbed_by_an_opaque_piece_percent": 37, "daylight_through_a_10_nm_film_percent": 22, "width_of_hyperbolic_range_eV": 0.0, "absorption_of_a_small_sphere_in_water_um2_per_um3": {"400 to 700 nm": 15, "700 to 1350 nm": 4.6}, "mean_interband_ε2_from_800_to_2500_nm": 46}, "ground_state": {"method": "r²SCAN", "program": "dft", "energy_above_hull_meV_per_atom": 46, "magnetic_order": "none"}, "notes_on_the_results": {"notes": ["The free electrons' plasma energy is 3.68 eV (4.0 across c and 2.9 along c). The plasmon is given for light polarised across c, where the crystal conducts best. That polarisation's ε₁ first rises through zero at 1.57 eV, but with an ε₂ of 22 that is too damped to count as a plasmon. That polarisation has no plasmon up to 24 eV.", "For light polarised across c, the ε₂ of the transitions between bands is already over 1 at 0.3 eV, the lowest energy that is looked at, so no onset is given.", "At 633 nm, by axis, ε is −0.23 + 23i across c and −21 + 25i along c. Depending on the polarisation, it reflects 56% across c and 75% along c, a contrast of 19 points.", "The absorption of a small sphere of it in water has no strong, clear peak between 0.5 and 5 eV, but rises to 83 μm² per μm³ by 5 eV. The sphere's plasmon needs ε₁ near −3.5 and a small ε₂.", "From 0.47 eV to 1.25 eV, ε₁ is negative for one polarisation and positive for another, and that is the widest of several such stretches. But to count as hyperbolic it has to be larger in size than ε₂ in both, and no such range is 0.05 eV wide. Within that stretch it comes nearest at 1.06 eV, where ε is −9.2 + 27i across c and 19 + 58i along c."]}, "run_times": {"this_property": ["r²SCAN single point with independent-particle optics (12 atoms, 256 k-points, 224 bands, k·p interpolation between the k-points): 3.5 min on 4 vCPUs (Intel Xeon)."]}}